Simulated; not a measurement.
{"formula": "BaBPO5", "space_group": "P3_221", "property": "point defect", "of": {"defect": "K on Ba's site"}, "method": {"name": "DD-RSH-CAM supercell at one k-point, with the atoms held where r²SCAN left them after a search in PBEsol, and corrected for its size", "program": "VASP 6.6.1, with our DFT code for the band gap and the permittivities, and pydefect 0.10.1 for the correction", "known_error": "Four deep acceptors' levels were 0.4 to 1.2 eV deeper than measured."}, "notes": ["Charges from +1 to −1 were calculated, in a supercell of 72 atoms whose images lie 10.0 Å apart. There, at one mean-value k-point, away from Γ, VASP relaxed eight defect structures with PBEsol, and then, with r²SCAN, the best at each charge that the defect held. A relaxation stops, often at its first step in the second functional, once it is predicted to gain under 4 meV more in the first or 8 meV in the second, and that gain is counted. One that runs out of steps may have up to 50 meV left. The size correction (after Kumagai and Oba) uses a static permittivity of 7.8.", "Only the nearest neighbours are listed, so longer bonds may be left out.", "In our tests on nine oxides of Zn, Cd or main-group metals, DD-RSH-CAM's gap was always wider than the measured one, by 0.7 eV on average. So this gap may be too wide, and levels may lie nearer one edge or both than is given.", "The remaining notes are on the crystal's structure and ground state.", "The gap in r²SCAN is typically 20 to 30% too narrow, by our tests."], "caution": "Some of these results are doubtful; see the notes after them.", "structure": {"cell": {"a": 7.136, "c": 6.996}, "sites": [["Ba", "3a", 0.3939, 0, "2/3"], ["B", "3a", 0.9069, 0, "2/3"], ["P", "3b", 0.3891, 0, "1/6"], ["O", "3b", 0.9596, 0, "1/6"], ["O", "6c", 0.1391, 0.3216, 0.9633], ["O", "6c", 0.1433, 0.5702, 0.7006]], "relaxed_in": "r²SCAN", "starting_structure": "a measured one from the Crystallography Open Database"}, "values": {"host_band_gap_eV": 9.98, "stable_charges": [0, -1], "further_charges_may_be_stable": true, "transition_levels": [{"charges": "0/-1", "above_valence_band_eV": 2.16, "below_conduction_band_eV": 7.82}]}, "ground_state": {"method": "r²SCAN", "program": "our DFT code", "energy_above_hull_meV_per_atom": 0, "magnetic_order": "none"}, "notes_on_the_results": {"notes": ["VASP then ran DD-RSH-CAM on two of the defect's structures and on the perfect cell, with the atoms held. Those are the states that were stable in r²SCAN or might become so, and the hybrid hasn't tested any other charge. The valence-band top is the perfect cell's highest level, moved by r²SCAN's step from its k-point to the true top, and the gap of 10.0 eV is DD-RSH-CAM's by our DFT code. DD-RSH-CAM's share of exact exchange falls from 100% at short range to 36% at long range, which is the inverse of the crystal's electronic permittivity, and is half way between at 0.3 Å.", "As the Fermi level rises through the gap, the defect's charge goes from 0 to −1. (0/−1) lies 2.16 eV above the valence-band top and 7.82 eV below the conduction-band bottom. No positive state was found to be stable in the gap (but no starting structure put a second hole into the first one's distortion).", "Counting from the valence-band top, the study from r²SCAN's energies, in HSE06's gap of 7.5 eV, has (0/−1) at 1.42 eV. That puts (0/−1) 6.11 eV below HSE06's conduction-band bottom. That study's energy at a charge of 0 isn't plain r²SCAN's, whose self-interaction tends to spread a carrier. The trapped hole's energy is taken from its orbital, as calculated in the same structure without that carrier.", "At a charge of −1, it has 10 O at 2.69 to 3.00 Å, where Ba had 10 O at 2.68 to 2.92 Å. At a charge of 0, with one unpaired electron and 66% of the atoms' spin on one O, it has 10 O at 2.67 to 3.08 Å, where Ba had 10 O at 2.68 to 2.92 Å.", "At a charge of 0, DD-RSH-CAM leaves a force of 2.3 eV/Å, net of any in the perfect cell, on an atom, so that state might gain up to some tenths of an eV by relaxing. With self-interaction taken out, the study in r²SCAN traps a hole 1.42 eV from the valence-band top, at a charge of 0. Methods can differ by half an eV or more on such a carrier, even on one structure."]}, "run_times": {"this_property": ["Our DFT code, r²SCAN DFPT permittivity and Born charges with their ground state (24 atoms, 48 k-points, further k-points of its own for the field's response): 18 s on 16 vCPUs (AMD EPYC).", "Our DFT code, RPA@r²SCAN dielectric matrix at one q-point with its ground state (24 atoms, 9 k-points, 1,287 empty bands, 150 eV screening cutoff): 1.8 min on 16 vCPUs (Intel Xeon).", "Our DFT code, DD-RSH-CAM single point (24 atoms, 18 k-points): 38 s on 16 vCPUs (Intel Xeon 6975P-C).", "Our DFT code, r²SCAN single point (24 atoms, 48 k-points): 18 s on 4 vCPUs (Intel Xeon Platinum 8375C).", "Our DFT code, HSE06 single point (24 atoms, 18 k-points): 37 s on 16 vCPUs (AMD EPYC).", "Our DFT code, r²SCAN single point with band energies (24 atoms, 80 k-points, bands at 4 k-points): 21 s on 4 vCPUs (Intel Xeon 6975P-C).", "Our DFT code, r²SCAN DFPT Γ-point phonons, permittivity and Born charges with their ground state (24 atoms, 48 k-points, further k-points of its own for the field's response): 55 s on 16 vCPUs (AMD EPYC).", "pydefect, finite-size charge corrections, 17 runs: 2 to 5 s each on 4 vCPUs, summing to 42 s.", "Its runs, timed or not, include those on the perfect crystal, and the semilocal search for the defect's structures."]}}